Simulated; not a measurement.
{"formula": "CaReO4", "space_group": "Pbcn", "property": "magnetic ground state among collinear orders", "method": {"name": "r²SCAN", "program": "dft", "known_error": "On insulators without a U in our tests, it told rightly whether a magnet has a net moment or is an antiferromagnet in 124 of 135, missed measured ordered moments by 0.4 μB on average, and gave an order to 9 of 22 that really have none. Its competing phases and elements may have used any of our builds. Put on one zero, their energies agreed within 0.13 meV per atom in nine of ten, but about one magnetic run in fifty ended in another state."}, "notes": ["The moments are spins alone, and a site's is that within a sphere whose radius is about 0.4 of its atom's shortest bond. That holds only a third to three quarters of a 4d or 5d ion's spin.", "A label such as O2 counts that element's sites, in the structure's order.", "The values with spin–orbit coupling rest on a further run, with no atom moved and the spins started along c. All the others leave it out.", "The magnetic orders were compared without spin–orbit coupling, which is strong on Re, and can change which is lowest."], "caution": "Some of these results are doubtful; see the notes after them.", "values": {"magnetic_order": "ferromagnetic", "kind_of_order_is_decided_in_this_method": false, "net_moment_μB_per_formula_unit": 1.0, "magnetisation_T": 0.14, "site_moments_μB": {"Re": 0.39, "O2": 0.09}, "with_spin_orbit": {"sizes_of_spin_moments_μB": {"Re": 0.38}, "net_spin_moment_μB_per_formula_unit": 0.97}, "without_it_on_the_same_k_points": {"sizes_of_spin_moments_μB": {"Re": 0.39}, "net_spin_moment_μB_per_formula_unit": 1.0}, "list_of_orders": [{"order": "spins opposed in none of the Re–Re pairs at 3.25 Å, all at 5.23 Å, half at 5.50 Å and half at 6.74 Å", "energy_meV_per_magnetic_atom": -0.3}, {"order": "parallel spins", "energy_meV_per_magnetic_atom": 0}, {"order": "spins opposed in none of the Re–Re pairs at 3.25 Å, none at 5.23 Å, all at 5.50 Å and all at 6.74 Å", "energy_meV_per_magnetic_atom": 0.9}, {"order": "spins opposed in half of the Re–Re pairs at 3.25 Å, none at 5.23 Å, half at 5.50 Å and none at 6.74 Å", "energy_meV_per_magnetic_atom": 14.9}, {"order": "spins opposed in all of the Re–Re pairs at 3.25 Å, all at 5.23 Å, half at 5.50 Å and half at 6.74 Å", "energy_meV_per_magnetic_atom": 31}]}, "structure": {"cell": {"a": 5.233, "b": 12.43, "c": 4.997}, "sites": [["Ca", "4c", 0, 0.1548, 0.25], ["Re", "4c", 0, 0.4166, 0.25], ["O", "8d", 0.2093, 0.4586, 0.5278], ["O", "8d", 0.2025, 0.3171, 0.0937]], "relaxed_in": "r²SCAN", "starting_structure": "a calculated one from the Alexandria database"}, "ground_state": {"method": "r²SCAN", "program": "dft", "energy_above_hull_meV_per_atom": 0}, "notes_on_the_results": {"notes": ["By their coarse meshes of k-points, the list's energies can be several meV off.", "The magnetic order is undecided, since the lowest states are too close to rank with confidence. One of them has opposed spins and no net moment, and the values are for another.", "No state is clearly lower than this one, of those found from 13 collinear starts. The list's distances and energies, per Re, are from rougher runs with fewer k-points, on the structure relaxed from parallel spins. With the full k-points, and relaxed only where that promised a gain, the best other state lies 0.3 meV per Re lower. That is so slight that parallel spins are shown by convention. The gap depends on the order: in r²SCAN and on the same k-points, another state, with opposed spins and no net moment, has a gap that is 0.23 eV wider. The list leaves out further states, from +15.2 up.", "Without a U, the gap in r²SCAN of a compound with moments on an open d shell can be several times too narrow."]}}